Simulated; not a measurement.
{"formula": "CaPo", "space_group": "Fm-3m", "property": "infrared spectrum", "method": {"name": "r²SCAN+rVV10, from the harmonic vibrations at Γ and the Born charges, with the response to a field in r²SCAN", "program": "dft", "known_error": "In our tests of r²SCAN on 200 measured infrared and Raman lines of 41 crystals, half of the frequencies were within 1.6% and nine in ten within 7%, soft ones worst, but no intensity was compared with a measurement."}, "notes": ["By symmetry, the optical modes are T1u, seen in infrared spectra alone.", "The lines are at their harmonic, transverse frequencies. Stability away from Γ wasn't calculated. Intensities are areas, averaged over directions and for a mole of the formula as it's written. A relative one has the largest as 100. Only the main shares of the kinetic energy are given.", "The values leave out spin–orbit coupling.", "The remaining notes are on the crystal's structure and ground state.", "Nearly all the compounds of Po from which the hull is built are copies of like elements' compounds, so a missing competing phase is likelier than usual.", "Without spin–orbit coupling, the gap in r²SCAN+rVV10 of a compound of Pb, Bi or Po can be far wider than the real one, as it is in PbTe and Bi₂Te₃.", "With spin–orbit coupling a gap in r²SCAN+rVV10 is usually too narrow, so it needn't be nearer the real one than the gap without."], "values": {"infrared_active_lines": 1, "strongest_line_cm-1": 149, "its_intensity_km_per_mol": 490, "total_intensity_km_per_mol": 490, "highest_polar_longitudinal_frequency_cm-1": 199, "lines": [{"frequency_cm-1": 149, "symmetry": "T1u", "relative_intensity": 100, "raman_active": false, "kinetic_energy": "Ca 84%, Po 16%"}]}, "structure": {"cell": {"a": 6.502}, "sites": [["Ca", "4a", 0, 0, 0], ["Po", "4b", 0.5, 0.5, 0.5]], "relaxed_in": "r²SCAN+rVV10", "starting_structure": "a calculated one from the Materials Cloud three-dimensional crystals database, as copied in the data set Massive Atomic Diversity"}, "ground_state": {"method": "r²SCAN+rVV10", "program": "dft", "energy_above_hull_meV_per_atom": 0, "magnetic_order": "none"}, "notes_on_the_results": {"notes": ["The Born charges, as means over directions and each element's atoms, are 2.37 for Ca and −2.37 for Po. A flat surface's strongest phonon polariton, at which the permittivity is −1, lies at 194 cm⁻¹."]}, "run_times": {"this_property": ["r²SCAN+rVV10 finite-difference Γ-point phonons with their ground state (2 atoms, 6×6×6 k-mesh): 22 s on 4 vCPUs (AMD EPYC).", "r²SCAN DFPT permittivity and Born charges with their ground state (2 atoms, 6×6×6 k-mesh, 6×6×6 k-mesh for the field's response in a reduced basis, 10×10×10 k-mesh for the sum of the electric susceptibility): 32 s on 4 vCPUs (AMD EPYC).", "Together these used 3.6 vCPU-minutes."]}}